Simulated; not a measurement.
{"step": "CH2C* → CH2* + C*", "face": "C49-TiSi₂(021)", "about": "Part of a network of reactions for the thermal atomic layer deposition of TiSi2 on itself. The slab was cut from the crystal at rev-vdW-DF2's lattice (a = 3.537, b = 13.585, c = 3.572 Å), and is 8.6 Å thick, with its lowest 56% of atoms held and Si outermost. In rev-vdW-DF2 it had the lowest surface energy, by only 0.1%, of 34 endings of 9 low-index faces that aren't polar, each in its smallest cell, at chemical potentials midway between those of the film's equilibria with its two neighbouring solids. In rev-vdW-DF2's tests of this slab with Cl, CO and an adatom, a finer k-mesh than the energies' moved an energy of adsorption by up to 0.010 eV (0.7%), a wider cell (where the site was the same) by 0.01 eV (0.8%), and more held layers by 0.04 eV (3.3%), where the percentages are of those energies' mean size. By rev-vdW-DF2's static energies this ending would take up more Si even at the film's Si-poor limit, so a lone fragment here binds to a face that would probably be partly covered. The solid TiSi2 of a cycle's reactions is the usual form, against which this one's static energy is -0.015 eV an atom in rev-vdW-DF2. The film is taken to be this form of the crystal, though it may grow in another, or be amorphous.", "method": "Plane-wave PAW DFT in our DFT code. rev-vdW-DF2 made the structures and vibrations, from starts that learned potentials proposed, and r²SCAN+rVV10, optB88-vdW and RPBE are single points on those structures. optB88-vdW is close kin to rev-vdW-DF2, so their agreement shows little, and RPBE has no dispersion, so it binds large fragments too weakly. A star marks what is adsorbed. Each fragment is alone in its cell on a clean face, where a film that grows is crowded and rough. Energies are electronic, with no zero-point energy unless they say so. The slab is Ti30Si60, with its lowest 50 atoms held, in a cell of 1.36 nm² by 25 Å, with a dipole correction. Its k-mesh is 2×2 shifted for structures and 3×3 for energies, which are extrapolated from a Gaussian smearing of 0.2 eV. Each energy had a search for lower electronic states. rev-vdW-DF2's also tested for a magnet, and the other methods have spin only where it found one. Wavenumbers are with the slab held still, so by the reduced mass the stretch of a bond to one of its atoms is too low, by up to about half where that atom is much the lighter. Reactants and products are each at their lowest found, and apart, from runs that aren't among those timed here. Atoms count as bonded within 1.22 times the sum of their covalent radii plus 0.1 Å, and hollows of different stacking aren't told apart.", "search": "The learned potential PET-MAD began 18 scans and 40 guesses with the bonds half made, and refined the lowest, which it also tried at 24 other places. Another learned potential climbed from 32 copies of the lowest tops. DFT tried 3 of the lowest paths, and a lower one may exist. Moves between sites and conformers are taken to be faster than the step. One calculator jumped between all these structures, which is the likely cause of any warning on its trajectory's energy.", "known_errors": ["Against 15 barriers of small molecules on Ru, Rh, Ir and NiAl, derived from measurements (three are those of functionals that match molecular beams, one of them RPBE), the mean absolute error was 0.41 eV (46% of the mean size) in rev-vdW-DF2, 0.50 (55%) in r²SCAN+rVV10, 0.35 (39%) in optB88-vdW and 0.16 (18%) in RPBE. On average rev-vdW-DF2 put the 7 from the gas 0.56 eV (77%) too low, the 5 splittings on the surface 0.29 eV (31%) too low and the 3 recombinations 0.28 eV (22%) too high. In rev-vdW-DF2, 29 differences between them of over 0.2 eV (0.87 on average) were 58% off, and 86% had the right sign. So rev-vdW-DF2 missed our pass mark (0.2 eV and 25%, with differences under 50% off and 85% right in sign). RPBE met it. Trends between faces are barely tested. No measured case had a halogen, a precursor or a large ligand, or was on Mo or a silicide.", "A random 162 steps were searched again on PET-MAD alone, about three times as hard and from another seed. In rev-vdW-DF2 its top was over 0.1 eV lower (about 14% of a typical barrier) in 24, and that much higher in 11. Only 10 of the lower ones were converged saddles that lead to the products, and those were at most 0.5 eV lower.", "As a test of the program alone, VASP made r²SCAN+rVV10 single points on the same structures for 1099 steps of smaller fragments without spin. Its barriers differed from our DFT code's by a mean 0.004 eV (0.6% of their mean size), and by at most 0.03."], "outcome": "The top is a saddle that was converged on DFT's forces, with a negative curvature along its mode. DFT relaxations from its two sides gave the structures before and after it. Those could stop at 0.05 eV/Å, so either may be a shelf and no true minimum.", "top_above_the_reactants_eV": {"rev-vdW-DF2": 1.0, "r²SCAN+rVV10": 1.03, "optB88-vdW": 0.98, "RPBE": 1.13, "range": "0.15 eV, 14% of their mean size (0.05 eV without RPBE)"}, "reaction_energy_eV": {"rev-vdW-DF2": -0.32, "r²SCAN+rVV10": -0.4, "optB88-vdW": -0.38, "RPBE": -0.18, "range": "0.22 eV, 69% of their mean size (0.08 eV without RPBE)", "signs": "agree"}, "rates": {"about": "By transition-state theory, at kT/h over the highest in free energy of the top and the two sides, with no tunnelling, diffusion or count of equivalent paths. Where two fragments meet, a constant is per site, and is to be multiplied by both coverages. The adsorbate's atoms vibrate harmonically on a rigid slab, with imaginary modes and those under 50 cm⁻¹ raised to that, which understates the entropy of what is loosely bound.", "°C": [200, 300, 400], "forward": {"rev-vdW-DF2_zero_point_change_to_the_top_eV": -0.05, "rev-vdW-DF2_prefactor_over_the_top_at_300_°C_per_s": "5.6e+12", "log10_rate_constant_per_s": {"rev-vdW-DF2": [2.6, 4.4, 5.7], "r²SCAN+rVV10": [2.3, 4.1, 5.4], "optB88-vdW": [2.8, 4.5, 5.8], "RPBE": [1.2, 3.2, 4.7], "range": [1.6, 1.3, 1.1], "range_without_RPBE": [0.5, 0.4, 0.4]}}, "backward": {"rev-vdW-DF2_zero_point_change_to_the_top_eV": 0.0, "rev-vdW-DF2_prefactor_over_the_top_at_300_°C_per_s": "4.6e+12", "log10_rate_constant_per_s": {"rev-vdW-DF2": [-1.4, 1.0, 2.8], "r²SCAN+rVV10": [-2.6, 0.0, 1.9], "optB88-vdW": [-2.0, 0.6, 2.4], "RPBE": [-1.4, 1.1, 2.8], "range": [1.2, 1.1, 0.9], "range_without_RPBE": [1.2, 1.0, 0.9]}}}, "in_rev-vdW-DF2": {"apart": {"CH2C*": "C to 2 Si and 2 Ti; C to 1 Si", "CH2*": "C to 1 Si and 1 Ti", "C*": "C to 2 Si and 2 Ti"}, "along_the_path": {"before": {"eV_against_the_top_on_the_structures_mesh": -0.59, "parting_C1–C2_Å": 1.42, "bonded": "C to 2 Si and 2 Ti; C to 1 Ti"}, "top": {"eV_against_the_top_on_the_structures_mesh": 0.0, "parting_C1–C2_Å": 2.08, "bonded": "C to 2 Si and 1 Ti; C to 1 Si and 1 Ti"}, "after": {"eV_against_the_top_on_the_structures_mesh": -1.1, "parting_C1–C2_Å": 3.27, "bonded": "C to 2 Si and 2 Ti; C to 1 Si and 1 Ti"}}, "at_the_top": {"bonds_to_the_slab_Å": {"C1–Si(s)": [1.87, 1.87], "C1–Ti(s)": [2.02], "C2–Si(s)": [1.93], "C2–Ti(s)": [2.33]}, "own_bonds_Å": {"C2–H3": 1.1, "C2–H4": 1.1}, "bader_charge_e": -2.47, "bader_charges_e": {"C1": -1.76, "C2": -0.82, "H3": 0.06, "H4": 0.06}, "work_function_eV": {"clean": 4.95, "with_it": 4.79}, "d_band_centre_of_the_bonded_atoms_when_clean_eV": 1.01, "largest_move_of_a_slab_atom_Å": 0.2, "wavenumbers_cm-1": "392i 210 314 477 517 630 702 881 919 1309 2981 3066", "structure_Å": "C1 0.00 0.00 0.51; C2 -1.34 -1.55 0.89; H3 -2.02 -0.94 1.50; H4 -0.65 -2.14 1.50; Ti(s) -0.69 -0.80 -1.22; Si(s) -0.98 1.54 0.12; Si(s) 1.66 -0.76 0.12; Si(s) -2.31 -2.67 -0.35"}}, "run_times": ["a search for a fragment's poses with the learned potential PET-MAD (94 atoms): 206 s on 16 vCPUs (Intel Xeon).", "a search for a step's saddles with the learned potential PET-MAD (94 atoms): 300 s on 16 vCPUs (Intel Xeon).", "rev-vdW-DF2 search for a saddle and its ends in our DFT code, with the learned potential PET-MAD choosing the steps, 2 runs (94 atoms): 686 to 721 s each on 16 vCPUs (AMD EPYC, Intel Xeon).", "rev-vdW-DF2 relaxation of a slab in our DFT code (90 atoms): 52 s on 16 vCPUs (Intel Xeon).", "rev-vdW-DF2 single point on a slab in our DFT code, with a search for lower electronic states, 3 runs (90 to 94 atoms): 31 to 298 s each on 16 vCPUs (AMD EPYC, Intel Xeon).", "r²SCAN+rVV10 single point on a slab in our DFT code, with a search for lower electronic states, 2 runs (90 to 94 atoms): 119 to 131 s each on 16 vCPUs (AMD EPYC).", "optB88-vdW single point on a slab in our DFT code, with a search for lower electronic states, 2 runs (90 to 94 atoms): 33 to 69 s each on 16 vCPUs (AMD EPYC).", "RPBE single point on a slab in our DFT code, with a search for lower electronic states, 2 runs (90 to 94 atoms): 44 to 114 s each on 16 vCPUs (AMD EPYC, Intel Xeon).", "searches for saddles and their ends with a learned potential, and not DFT (94 atoms): 18 s on one shared H100.", "rev-vdW-DF2 force constants of an adsorbate by finite differences in our DFT code (94 atoms): 461 s on 16 vCPUs (AMD EPYC)."]}